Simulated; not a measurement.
{"material": "TiAl(101) on PdCoO₂(01−11) (delafossite structure)", "family": "metal films on ceramics with which they would react", "design": {"metal": "TiAl(101)", "substrate": "PdCoO2(01-11)"}, "interface": "TiAl(101) on PdCoO₂(01−11) (delafossite structure)", "metal_structure": "L1₀", "model": "A clean film on a clean face, at 0 K. It is strained to a common cell with at least six of its atoms to a layer, and never to a smaller one or a multiple of that, even where the two lattices match, so it usually meets the face at many different sites. The work of adhesion is the work to part them, or twice the metal's surface energy if that is less. The contact angle follows from it by the Young–Dupré equation.", "method": "r²SCAN+rVV10 with PAW at 450 eV, in the DFT code. The learned potential PET-MAD searched for the face's reconstruction and the film's placing, and DFT relaxed the lowest that it found, with the ceramic's lower half held and the film's outer layers rigid. There is no dipole correction. Each material's crystal and surface energy, and an insulator's band edges, were calculated once beforehand, and aren't among this design's timed runs.", "check_against_measurements": {"summary": "This method failed its check. On 45 pairs that would react, changes in the work of adhesion were 1.3 J/m² from those of liquid drops, mostly read at second hand, where 0.45 was allowed and predicting none gives 0.94. Under half of the large changes had the right sign. The drops' works were divided by 0.78, for temperature. A real drop lies on the products of its reaction, while this film lies on the unreacted crystal. The angle was not scored, and the height and any barrier are unchecked.", "properties": {}}, "warnings": ["The film is perfectly ordered, and none of its elements is let gather at a face. Its contact angle is only formal."], "caution": "Some of these results are doubtful; see the notes after them.", "work_of_adhesion_J_per_m2": 3.99, "work_to_part_J_per_m2": 3.99, "work_to_part_before_sides_relax_J_per_m2": 5.64, "work_to_part_by_PET_MAD_J_per_m2": 3.59, "given_back_as_sides_relax_J_per_m2": {"film": 0.66, "ceramic": 0.99}, "contact_angle_degrees": 18, "metal_surface_energy_J_per_m2": 2.05, "ceramic_surface_energy_mean_of_both_faces_J_per_m2": 2.19, "first_layer_above_highest_ceramic_atom_angstrom": 0.59, "first_layer_to_nearest_ceramic_atom": {"Al–Co": {"least_angstrom": 2.45, "mean_angstrom": 3.04, "film_atoms": 7, "film_atoms_near_the_least": 3, "near_means_within_angstrom": 0.35}, "Al–O": {"least_angstrom": 1.87, "mean_angstrom": 2.38, "film_atoms": 7, "film_atoms_near_the_least": 3, "near_means_within_angstrom": 0.35}, "Al–Pd": {"least_angstrom": 2.43, "mean_angstrom": 2.92, "film_atoms": 7, "film_atoms_near_the_least": 4, "near_means_within_angstrom": 0.35}, "Ti–Co": {"least_angstrom": 2.46, "mean_angstrom": 2.91, "film_atoms": 7, "film_atoms_near_the_least": 4, "near_means_within_angstrom": 0.35}, "Ti–O": {"least_angstrom": 1.94, "mean_angstrom": 2.2, "film_atoms": 7, "film_atoms_near_the_least": 6, "near_means_within_angstrom": 0.35}, "Ti–Pd": {"least_angstrom": 2.54, "mean_angstrom": 2.83, "film_atoms": 7, "film_atoms_near_the_least": 5, "near_means_within_angstrom": 0.35}}, "in_the_top_angstrom_of_a_cell_of_the_bare_face": "3 O, 1 Pd and 1 Co", "area_angstrom2": 100.7, "film_principal_strains": [0.0484, -0.0091], "angle_as_laid_between_film_shortest_in_plane_bond_and_face_shortest_repeat_degrees": 61.2, "k_mesh": [5, 2, 1], "crystals": ["PdCoO₂ is indexed in R-3m, with a = 2.814 Å, c = 17.721 Å, as DFT relaxed it. It started from the Materials Project's entry mp-18919, which PET-MAD relaxed first.", "TiAl is indexed in P4/mmm, with a = 2.806 Å, c = 4.057 Å, as DFT relaxed it. It started from the Materials Project's entry mp-1953, which PET-MAD relaxed first."], "structure_relaxed_by_PET_MAD": {"cell_angstrom": [[0.441, -5.61, 0.0], [17.722, 2.805, 0.0], [0.0, 0.0, 28.187]], "elements": ["Co", "Co", "O", "O", "Pd", "Pd", "O", "O", "Co", "Co", "O", "O", "Pd", "Pd", "O", "O", "Co", "Co", "O", "O", "Pd", "Pd", "O", "O", "Co", "Co", "O", "O", "Pd", "Pd", "O", "O", "Co", "Co", "O", "O", "Pd", "Pd", "O", "O", "Co", "Co", "O", "O", "Pd", "Pd", "O", "O", "Co", "Co", "O", "O", "Pd", "Pd", "O", "O", "Co", "Co", "O", "O", "Pd", "Pd", "O", "O", "Co", "Co", "O", "O", "Pd", "Pd", "O", "O", "Co", "Co", "O", "O", "Pd", "Pd", "O", "O", "Co", "Co", "O", "O", "Pd", "Pd", "O", "O", "Ti", "Ti", "Ti", "Ti", "Ti", "Ti", "Ti", "Al", "Al", "Al", "Al", "Al", "Al", "Al", "Ti", "Ti", "Ti", "Ti", "Ti", "Ti", "Ti", "Al", "Al", "Al", "Al", "Al", "Al", "Al", "Ti", "Ti", "Ti", "Ti", "Ti", "Ti", "Ti", "Al", "Al", "Al", "Al", "Al", "Al", "Al", "Ti", "Ti", "Ti", "Ti", "Ti", "Ti", "Ti", "Al", "Al", "Al", "Al", "Al", "Al", "Al"], "positions_angstrom": [[10.095, -3.438, 6.408], [9.874, -0.633, 6.408], [14.155, 1.113, 6.125], [14.376, -1.692, 6.125], [12.182, 0.959, 6.102], [12.403, -1.846, 6.102], [10.279, 0.81, 5.5], [10.499, -1.995, 5.5], [15.427, -3.02, 6.813], [15.206, -0.215, 6.813], [2.64, -4.026, 6.949], [2.419, -1.221, 6.949], [0.71, -4.178, 7.269], [0.489, -1.373, 7.269], [16.212, 1.275, 7.46], [16.433, -1.53, 7.46], [3.272, 0.257, 7.627], [3.492, -2.548, 7.627], [8.735, -3.546, 7.639], [8.515, -0.741, 7.639], [6.742, -3.703, 8.017], [6.521, -0.898, 8.017], [4.74, -3.861, 8.253], [4.52, -1.056, 8.253], [9.407, 0.741, 8.374], [9.628, -2.064, 8.374], [14.743, -3.074, 8.519], [14.523, -0.269, 8.519], [12.751, -3.23, 8.736], [12.531, -0.425, 8.736], [10.791, -3.384, 9.066], [10.571, -0.579, 9.066], [15.473, 1.217, 9.197], [15.693, -1.588, 9.197], [2.63, 0.207, 9.355], [2.851, -2.598, 9.355], [0.662, 0.052, 9.616], [0.883, -2.753, 9.616], [16.857, -2.908, 9.886], [16.636, -0.103, 9.886], [4.02, -3.917, 10.017], [3.799, -1.112, 10.017], [8.685, 0.683, 10.148], [8.906, -2.122, 10.148], [6.718, 0.544, 10.471], [6.939, -2.267, 10.46], [4.734, 0.393, 10.76], [4.951, -2.423, 10.727], [10.074, -3.445, 10.841], [9.857, -0.646, 10.84], [14.72, 1.114, 10.924], [14.94, -1.694, 10.92], [12.738, 0.965, 11.176], [12.957, -1.841, 11.163], [10.79, 0.834, 11.532], [11.013, -1.966, 11.549], [16.114, -3.017, 11.589], [15.885, -0.219, 11.598], [3.3, -3.911, 11.806], [3.079, -1.086, 11.803], [1.3, -4.107, 11.935], [1.08, -1.337, 11.944], [16.839, 1.251, 12.266], [17.07, -1.523, 12.251], [4.025, 0.419, 12.546], [4.241, -2.398, 12.476], [9.349, -3.512, 12.605], [9.15, -0.732, 12.609], [7.4, -3.616, 12.978], [7.208, -0.799, 12.897], [5.44, -3.655, 13.284], [5.244, -0.907, 13.152], [9.955, 0.754, 13.362], [10.197, -2.068, 13.41], [15.304, -3.142, 13.275], [15.056, -0.385, 13.359], [13.303, -3.316, 13.637], [13.084, -0.556, 13.629], [11.318, -3.423, 14.095], [11.102, -0.487, 14.238], [15.877, 1.13, 14.036], [16.165, -1.719, 14.073], [3.224, 0.497, 14.358], [3.713, -2.289, 14.479], [1.213, 0.122, 14.183], [1.376, -2.703, 14.292], [17.402, -3.05, 14.693], [16.773, -0.203, 15.114], [0.194, -4.445, 16.04], [3.475, -6.548, 15.674], [6.08, -7.728, 14.617], [8.502, -8.397, 15.594], [10.443, -3.765, 15.784], [12.865, -4.99, 15.79], [15.403, -6.096, 15.838], [0.434, -7.19, 15.962], [3.622, -9.329, 15.581], [5.738, -4.829, 15.904], [8.206, -5.583, 15.405], [10.648, -6.66, 15.822], [13.278, -7.785, 15.923], [15.232, -3.326, 15.935], [2.199, -7.618, 17.98], [4.937, -8.717, 17.927], [7.157, -4.114, 18.081], [9.662, -5.335, 18.044], [12.293, -6.501, 18.08], [14.965, -7.668, 18.158], [-0.545, -6.093, 18.195], [-0.419, -8.88, 18.198], [2.078, -4.78, 18.06], [4.623, -5.894, 18.11], [7.272, -6.944, 17.849], [9.893, -8.126, 18.084], [12.072, -3.694, 18.105], [14.668, -4.87, 18.126], [1.376, -8.791, 20.379], [3.593, -4.383, 20.379], [6.251, -5.585, 20.379], [8.908, -6.787, 20.379], [11.566, -7.99, 20.379], [13.783, -3.582, 20.379], [-1.282, -7.589, 20.379], [-1.061, -10.394, 20.379], [1.156, -5.986, 20.379], [3.813, -7.188, 20.379], [6.471, -8.39, 20.379], [8.688, -3.982, 20.379], [11.346, -5.184, 20.379], [14.004, -6.387, 20.379], [0.659, -10.217, 22.687], [2.875, -5.81, 22.687], [5.533, -7.012, 22.687], [8.191, -8.214, 22.687], [10.408, -3.806, 22.687], [13.066, -5.008, 22.687], [15.723, -6.21, 22.687], [0.438, -7.412, 22.687], [3.096, -8.614, 22.687], [5.313, -4.207, 22.687], [7.97, -5.409, 22.687], [10.628, -6.611, 22.687], [13.286, -7.813, 22.687], [15.503, -3.405, 22.687]]}, "structure_relaxed_by_DFT": {"cell_angstrom": [[0.441, -5.61, 0.0], [17.722, 2.805, 0.0], [0.0, 0.0, 28.187]], "elements": ["Co", "Co", "O", "O", "Pd", "Pd", "O", "O", "Co", "Co", "O", "O", "Pd", "Pd", "O", "O", "Co", "Co", "O", "O", "Pd", "Pd", "O", "O", "Co", "Co", "O", "O", "Pd", "Pd", "O", "O", "Co", "Co", "O", "O", "Pd", "Pd", "O", "O", "Co", "Co", "O", "O", "Pd", "Pd", "O", "O", "Co", "Co", "O", "O", "Pd", "Pd", "O", "O", "Co", "Co", "O", "O", "Pd", "Pd", "O", "O", "Co", "Co", "O", "O", "Pd", "Pd", "O", "O", "Co", "Co", "O", "O", "Pd", "Pd", "O", "O", "Co", "Co", "O", "O", "Pd", "Pd", "O", "O", "Ti", "Ti", "Ti", "Ti", "Ti", "Ti", "Ti", "Al", "Al", "Al", "Al", "Al", "Al", "Al", "Ti", "Ti", "Ti", "Ti", "Ti", "Ti", "Ti", "Al", "Al", "Al", "Al", "Al", "Al", "Al", "Ti", "Ti", "Ti", "Ti", "Ti", "Ti", "Ti", "Al", "Al", "Al", "Al", "Al", "Al", "Al", "Ti", "Ti", "Ti", "Ti", "Ti", "Ti", "Ti", "Al", "Al", "Al", "Al", "Al", "Al", "Al"], "positions_angstrom": [[10.095, -3.438, 6.408], [9.874, -0.633, 6.408], [14.155, 1.113, 6.125], [14.376, -1.692, 6.125], [12.182, 0.959, 6.102], [12.403, -1.846, 6.102], [10.279, 0.81, 5.5], [10.499, -1.995, 5.5], [15.427, -3.02, 6.813], [15.206, -0.215, 6.813], [2.64, -4.026, 6.949], [2.419, -1.221, 6.949], [0.71, -4.178, 7.269], [0.489, -1.373, 7.269], [16.212, 1.275, 7.46], [16.433, -1.53, 7.46], [3.272, 0.257, 7.627], [3.492, -2.548, 7.627], [8.735, -3.546, 7.639], [8.515, -0.741, 7.639], [6.742, -3.703, 8.017], [6.521, -0.898, 8.017], [4.74, -3.861, 8.253], [4.52, -1.056, 8.253], [9.407, 0.741, 8.374], [9.628, -2.064, 8.374], [14.743, -3.074, 8.519], [14.523, -0.269, 8.519], [12.751, -3.23, 8.736], [12.531, -0.425, 8.736], [10.791, -3.384, 9.066], [10.571, -0.579, 9.066], [15.473, 1.217, 9.197], [15.693, -1.588, 9.197], [2.63, 0.207, 9.355], [2.851, -2.598, 9.355], [0.662, 0.052, 9.616], [0.883, -2.753, 9.616], [16.857, -2.908, 9.886], [16.636, -0.103, 9.886], [4.02, -3.917, 10.017], [3.799, -1.112, 10.017], [8.685, 0.683, 10.148], [8.906, -2.122, 10.148], [6.721, 0.545, 10.454], [6.944, -2.269, 10.434], [4.742, 0.396, 10.748], [4.962, -2.42, 10.712], [10.075, -3.448, 10.838], [9.859, -0.649, 10.838], [14.714, 1.107, 10.915], [14.933, -1.699, 10.912], [12.73, 0.958, 11.155], [12.947, -1.848, 11.149], [10.791, 0.832, 11.517], [11.011, -1.972, 11.529], [16.112, -3.026, 11.576], [15.883, -0.226, 11.587], [3.301, -3.905, 11.796], [3.078, -1.087, 11.787], [1.295, -4.104, 11.919], [1.074, -1.335, 11.921], [16.837, 1.248, 12.241], [17.061, -1.531, 12.235], [4.023, 0.423, 12.529], [4.243, -2.389, 12.456], [9.343, -3.512, 12.604], [9.143, -0.746, 12.6], [7.39, -3.611, 12.949], [7.197, -0.802, 12.855], [5.435, -3.649, 13.271], [5.233, -0.912, 13.134], [9.93, 0.748, 13.372], [10.197, -2.076, 13.418], [15.306, -3.161, 13.242], [15.059, -0.393, 13.333], [13.314, -3.32, 13.594], [13.095, -0.552, 13.588], [11.345, -3.444, 14.102], [11.121, -0.504, 14.2], [15.884, 1.116, 14.027], [16.148, -1.741, 14.048], [3.203, 0.497, 14.307], [3.681, -2.296, 14.367], [1.204, 0.124, 14.135], [1.361, -2.675, 14.254], [17.421, -3.063, 14.686], [16.776, -0.24, 15.07], [0.249, -4.41, 15.975], [3.467, -6.567, 15.644], [6.06, -7.722, 14.632], [8.49, -8.36, 15.564], [10.398, -3.738, 15.766], [12.793, -4.989, 15.715], [15.405, -6.107, 15.809], [0.414, -7.18, 15.924], [3.631, -9.321, 15.483], [5.695, -4.896, 15.905], [8.198, -5.544, 15.343], [10.61, -6.63, 15.75], [13.259, -7.787, 15.865], [15.199, -3.343, 15.873], [2.18, -7.656, 17.916], [4.918, -8.735, 17.826], [7.132, -4.1, 18.046], [9.63, -5.338, 17.976], [12.247, -6.505, 18.004], [14.909, -7.665, 18.11], [-0.602, -6.091, 18.139], [-0.457, -8.868, 18.138], [2.057, -4.806, 18.003], [4.582, -5.896, 18.094], [7.228, -6.937, 17.806], [9.858, -8.11, 18.048], [12.052, -3.687, 18.059], [14.634, -4.856, 18.064], [1.341, -8.773, 20.32], [3.558, -4.365, 20.32], [6.216, -5.568, 20.32], [8.874, -6.77, 20.32], [11.531, -7.972, 20.32], [13.748, -3.564, 20.32], [-1.317, -7.571, 20.32], [-1.096, -10.376, 20.32], [1.121, -5.968, 20.32], [3.778, -7.17, 20.32], [6.436, -8.372, 20.32], [8.653, -3.965, 20.32], [11.311, -5.167, 20.32], [13.969, -6.369, 20.32], [0.624, -10.2, 22.627], [2.84, -5.792, 22.627], [5.498, -6.994, 22.627], [8.156, -8.196, 22.627], [10.373, -3.788, 22.627], [13.031, -4.99, 22.627], [15.688, -6.192, 22.627], [0.403, -7.395, 22.627], [3.061, -8.597, 22.627], [5.278, -4.189, 22.627], [7.936, -5.391, 22.627], [10.593, -6.593, 22.627], [13.251, -7.795, 22.627], [15.468, -3.388, 22.627]]}, "notes_on_the_results": {"known_limit": "There is no Hubbard U, and no spin unless the metal is a magnet, so the oxide's metal ions at the cut face may be poorly described. ", "warnings": ["The ceramic's top, from which the height is taken, is at its highest O, and 0.41 Å above the bare face's. Of the atoms in its outer 1 Å, 5 of 6 O have risen by 0.22 to 0.41 Å and 1 of 2 Pd has sunk by 0.11 Å. The rest have kept their heights within 0.1 Å.", "By PET-MAD's energies of known phases, these two would react, by 1.11 eV an atom. This is their contact before any new phase has grown."]}, "run_times": ["search of a film's placings with PET-MAD (144 atoms): 302 s on 16 vCPUs (AMD EPYC).", "r²SCAN+rVV10 relaxation of a slab, 5 runs (56 to 144 atoms): 118 to 2,354 s each on 16 vCPUs (AMD EPYC, Intel Xeon)."]}